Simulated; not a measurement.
{"material": "amorphous SiO₂/largely crystalline HfO₂ with an oxide layer of 50% Ca and 50% Mg, at 10.9×10¹⁴ cations/cm²", "family": "thinner and thicker dipole layers between amorphous silica and largely crystalline hafnia", "design": {"dopant": "Ca", "codopant": "Mg", "share": 50, "cations": 12}, "added_cations_1e14_per_cm2": {"Ca": 5.44, "Mg": 5.44}, "method": "Learned potentials made this structure. NEP89 quenched the two films, and PET-MAD relaxed them, and then, with every mass set to 25 u, melted the middle of the stack at 5000 K, held it at 3200 K for 4.5 ps, cooled it to 1400 K in 9 ps and then to 100 K, and relaxed it. r²SCAN at 500 eV (PAW, Γ point, dipole correction) then relaxed it for up to 12 steps, towards 0.12 eV/Å. Atoms tagged 0 stayed where the potentials put them, and those tagged 2 moved as one body. The undoped stacks' and crystalline oxides' values were calculated beforehand in the DFT code, with the same PAW files. A threshold shift is the vacuum step of a blank, which is the same stack with a layer of HfO₂, less this stack's. The blank's layer has as many cations as this one. What HSE06 adds to the blank is taken from a blank with eight. No cell was tested for whether bonds still join the silica to the hafnia.", "check_against_measurements": "At this dose the method failed its check. With La, Al and Y, mean shifts from the blank were 0.37 V off, where predicting no shift gives 0.29, though the three came out in the measured order. From the stack with no layer, which wasn't the check's zero, they were 0.20 V off. The measured values were interpolated or scaled from other doses, and the other elements and quantities are unchecked at this one. No measured shift was compared for Ca. Measured with Mg alone, in other stacks: −0.2 V (Ritzenthaler et al., ICICDT 2015) and −0.5 V (Sato et al., VLSI Symposium 2008), both at unknown doses.", "limits": "There is no silicon channel, gate metal or fixed charge, and the layer was put at the interface by hand. The potentials have no explicit long-range electrostatics. PET-MAD's energies favour large dipoles more than r²SCAN's do, so it probably exaggerates differences between layers. The slab's free faces can set its gap. The melt's height is fixed by an assumed volume for each oxide, which the added thickness mostly repeats.", "note": "This is one small glass. Its step scatters from glass to glass by 0.6 to 1.2 V, depending on the layer, so only the mean of many is a prediction. A state's shares are as the DFT code divides it among the atoms, and another division would give other shares.", "zero_of_the_shifts": "The blank only adds HfO₂ to HfO₂, which should shift nothing, yet its vacuum step lies 0.41 ± 0.05 V from that of the stack with no layer, for an unknown cause. So the zero of these shifts is unsure by about that much, and those from the blank were mostly more negative than the measured ones.", "threshold_shift_of_all_cells_V": {"mean": -1.0, "standard_error": 0.08, "cells": 127, "mean_from_the_stack_with_no_layer": -0.579}, "r2SCAN": {"vacuum_step_hafnia_less_silica_eV": -1.721, "slab_gap_eV": 3.812, "highest_filled_state_shares": {"Si": 0.04, "O": 0.95, "Hf": 0.0, "Ca": 0.01, "Mg": 0.0}, "lowest_empty_state_shares": {"Si": 0.0, "O": 0.48, "Hf": 0.47, "Ca": 0.03, "Mg": 0.01}, "threshold_shift_V": 0.268, "largest_force_left_eV_per_angstrom": 0.092, "dopants": {"Ca": {"effective_coordination_number": 4.94, "oxygen_bond_angstrom": 2.344, "share_of_its_oxygens_on_Si": 0.4, "share_of_its_oxygens_on_Hf": 0.76}, "Mg": {"effective_coordination_number": 3.9, "oxygen_bond_angstrom": 1.988, "share_of_its_oxygens_on_Si": 0.55, "share_of_its_oxygens_on_Hf": 0.65}}, "Si_O_Si_bridges": 37, "oxygens_on_one_Si": 22, "O_O_bonds": 0}, "structure_from_the_learned_potentials": {"cell_angstrom": [10.5, 10.5, 29.0], "elements": "Si O Si O O O O O O Si O O Si O O O Si O O O Si O O O Si O O O O O Si O Si Si Si Si Si Si O O O O O Si Si O O O Si O O Si O Si Si O O Si O Si O O O O Si O O O O O Si O O O O Hf O O O O Hf O O Hf O Hf Hf O O O O O Hf O Hf O Hf O Hf Hf Hf O Hf O Hf O Hf O Hf O O Hf O O Hf O Hf O O O O O O Hf Hf Hf Hf O O O O Hf O O O O O O O O O Hf O O Ca Ca O Mg O Ca O O Ca O Mg O Mg O O O Mg Mg O Ca O Mg O Ca", "tags": "110101100111101110000000111110101111000111001001001010011001101110010001122221121222121211112112111212122211222112112211121112211222222211112212111111111111111111111111", "positions_angstrom": [[1.051, 4.323, 17.254], [0.091, 0.398, 14.648], [9.562, 9.841, 6.38], [10.148, 6.659, 11.114], [8.583, 8.67, 5.771], [10.085, 1.723, 11.014], [2.12, 1.443, 11.73], [3.155, 3.699, 7.935], [9.185, 4.072, 5.675], [3.642, 5.928, 11.371], [1.262, 0.173, 9.548], [9.414, 8.097, 15.532], [7.798, 8.132, 9.568], [2.905, 9.26, 7.667], [3.706, 9.81, 10.052], [5.426, 3.188, 9.711], [2.391, 9.498, 9.234], [1.441, 1.63, 7.37], [7.373, 2.01, 5.854], [2.531, 6.176, 7.385], [7.741, 3.559, 6.306], [5.068, 5.57, 7.664], [2.299, 7.861, 5.444], [6.284, 1.317, 8.126], [3.016, 7.626, 16.784], [1.513, 2.827, 9.686], [9.314, 8.735, 9.821], [4.211, 2.346, 13.428], [1.448, 7.614, 16.354], [8.574, 0.166, 7.396], [6.2, 6.357, 12.899], [7.752, 3.458, 7.961], [1.871, 8.059, 12.77], [6.752, 2.667, 9.043], [5.395, 1.266, 13.639], [8.844, 2.719, 11.292], [7.122, 0.737, 6.869], [2.515, 6.272, 5.767], [0.587, 4.054, 7.39], [2.769, 9.029, 13.646], [5.687, 0.455, 12.234], [3.44, 5.537, 9.807], [2.121, 0.061, 5.466], [1.067, 1.28, 5.801], [8.729, 5.834, 11.101], [4.037, 5.784, 5.29], [10.129, 0.573, 5.467], [1.441, 8.172, 9.601], [3.575, 5.255, 8.219], [0.416, 9.106, 6.891], [6.675, 1.999, 14.337], [7.108, 8.424, 6.47], [9.082, 4.288, 10.863], [5.492, 5.781, 6.104], [1.964, 9.177, 6.341], [7.751, 5.983, 12.43], [6.804, 9.032, 10.464], [1.657, 3.068, 8.107], [7.347, 8.009, 8.03], [1.097, 1.454, 10.527], [7.846, 6.553, 9.964], [6.373, 9.893, 6.311], [5.228, 6.224, 11.61], [4.953, 0.128, 14.755], [0.131, 8.129, 10.543], [0.985, 2.749, 5.092], [1.237, 5.369, 5.219], [7.701, 2.143, 10.282], [6.233, 7.219, 5.838], [6.572, 4.59, 5.778], [0.334, 4.105, 5.789], [8.562, 2.746, 12.89], [7.706, 6.956, 20.237], [2.473, 8.122, 22.087], [0.71, 3.188, 23.902], [4.222, 7.008, 22.374], [5.967, 5.602, 21.888], [2.8, 1.514, 15.835], [2.766, 7.761, 18.429], [7.726, 0.382, 23.839], [8.461, 8.83, 17.219], [4.218, 3.192, 23.901], [0.716, 0.38, 23.845], [4.215, 1.757, 22.376], [0.726, 1.564, 20.243], [0.722, 7.005, 22.381], [0.039, 6.434, 15.295], [7.714, 3.191, 23.898], [7.693, 1.619, 20.27], [3.754, 9.04, 16.391], [0.748, 6.706, 20.17], [1.76, 5.517, 18.034], [9.464, 4.341, 23.475], [8.896, 2.773, 15.624], [6.078, 0.567, 19.575], [2.46, 0.345, 21.891], [9.392, 0.484, 19.638], [3.343, 4.057, 19.715], [8.362, 3.33, 17.514], [2.464, 4.34, 23.476], [6.008, 7.56, 19.262], [5.966, 2.873, 22.081], [9.247, 5.825, 19.581], [4.214, 5.632, 23.842], [0.712, 1.755, 22.374], [4.228, 8.44, 23.902], [7.665, 4.009, 14.466], [7.911, 4.361, 19.239], [5.967, 4.342, 23.47], [7.721, 8.441, 23.9], [5.972, 8.125, 22.079], [8.623, 0.977, 14.537], [4.192, 7.16, 20.383], [9.465, 5.601, 21.895], [2.716, 5.932, 19.715], [0.862, 7.161, 13.687], [9.475, 9.593, 23.471], [9.475, 8.123, 22.087], [2.78, 0.548, 18.36], [5.296, 5.854, 18.566], [9.415, 7.082, 18.081], [0.726, 8.438, 23.908], [5.915, 5.216, 14.048], [4.146, 0.515, 16.741], [2.486, 2.214, 19.487], [7.717, 1.757, 22.369], [5.974, 9.59, 23.471], [9.022, 5.367, 14.699], [5.636, 1.406, 17.83], [5.969, 0.348, 21.888], [7.713, 5.634, 23.848], [7.722, 7.008, 22.375], [4.218, 0.382, 23.844], [2.463, 2.869, 22.09], [9.47, 0.348, 21.884], [2.458, 5.597, 21.892], [5.101, 9.376, 19.289], [8.131, 10.449, 16.146], [4.35, 1.636, 20.279], [8.426, 9.983, 13.246], [0.716, 5.63, 23.852], [2.473, 9.591, 23.476], [6.914, 4.306, 16.402], [9.464, 2.875, 22.082], [3.036, 9.411, 20.005], [2.26, 0.782, 13.785], [6.012, 7.869, 13.477], [5.839, 5.991, 16.668], [9.338, 1.711, 18.129], [3.561, 4.333, 14.478], [9.971, 4.529, 17.726], [10.33, 9.638, 18.35], [3.764, 2.886, 11.165], [3.972, 6.539, 16.015], [5.447, 10.434, 10.258], [1.224, 4.665, 15.681], [4.508, 8.707, 14.524], [3.202, 4.732, 12.335], [7.751, 9.781, 19.081], [1.551, 2.899, 17.802], [0.72, 7.805, 18.264], [10.017, 9.093, 13.878], [0.646, 8.896, 11.962], [5.712, 4.131, 19.954], [6.728, 7.746, 17.346], [6.865, 9.352, 12.421], [2.771, 7.229, 11.751], [0.74, 0.89, 16.848]]}, "structure_after_r2SCAN": {"cell_angstrom": [10.5, 10.5, 29.0], "elements": "Si O Si O O O O O O Si O O Si O O O Si O O O Si O O O Si O O O O O Si O Si Si Si Si Si Si O O O O O Si Si O O O Si O O Si O Si Si O O Si O Si O O O O Si O O O O O Si O O O O Hf O O O O Hf O O Hf O Hf Hf O O O O O Hf O Hf O Hf O Hf Hf Hf O Hf O Hf O Hf O Hf O O Hf O O Hf O Hf O O O O O O Hf Hf Hf Hf O O O O Hf O O O O O O O O O Hf O O Ca Ca O Mg O Ca O O Ca O Mg O Mg O O O Mg Mg O Ca O Mg O Ca", "tags": "110101100111101110000000111110101111000111001001001010011001101110010001122221121222121211112112111212122211222112112211121112211222222211112212111111111111111111111111", "positions_angstrom": [[1.539, 3.814, 17.149], [0.315, 0.002, 14.68], [9.562, 9.841, 6.38], [10.412, 6.409, 10.922], [8.583, 8.67, 5.771], [10.089, 1.525, 10.891], [2.111, 1.412, 11.763], [3.155, 3.699, 7.935], [9.185, 4.072, 5.675], [3.933, 5.734, 11.335], [1.376, 0.102, 9.569], [9.833, 7.651, 15.48], [7.966, 7.959, 9.512], [2.905, 9.26, 7.667], [3.855, 9.814, 10.028], [5.463, 3.249, 9.698], [2.52, 9.466, 9.248], [1.441, 1.63, 7.37], [7.373, 2.01, 5.854], [2.531, 6.176, 7.385], [7.741, 3.559, 6.306], [5.068, 5.57, 7.664], [2.299, 7.861, 5.444], [6.284, 1.317, 8.126], [3.436, 7.102, 16.695], [1.531, 2.777, 9.685], [9.489, 8.557, 9.812], [4.47, 2.038, 13.406], [1.86, 7.101, 16.283], [8.574, 0.166, 7.396], [6.523, 6.073, 12.79], [7.752, 3.458, 7.961], [2.121, 7.745, 12.748], [6.75, 2.66, 9.023], [5.665, 0.962, 13.591], [8.902, 2.584, 11.148], [7.122, 0.737, 6.869], [2.515, 6.272, 5.767], [0.587, 4.054, 7.39], [2.875, 8.783, 13.692], [5.943, 0.189, 12.177], [3.507, 5.522, 9.796], [2.121, 0.061, 5.466], [1.067, 1.28, 5.801], [8.962, 5.655, 10.912], [4.037, 5.784, 5.29], [10.129, 0.573, 5.467], [1.656, 8.093, 9.625], [3.575, 5.255, 8.219], [0.416, 9.106, 6.891], [6.972, 1.622, 14.324], [7.108, 8.424, 6.47], [9.235, 4.105, 10.646], [5.492, 5.781, 6.104], [1.964, 9.177, 6.341], [8.086, 5.947, 12.277], [6.976, 8.773, 10.48], [1.657, 3.068, 8.107], [7.347, 8.009, 8.03], [1.14, 1.393, 10.512], [8.084, 6.358, 9.758], [6.373, 9.893, 6.311], [5.545, 5.895, 11.504], [5.291, -0.251, 14.655], [0.323, 7.933, 10.501], [0.985, 2.749, 5.092], [1.237, 5.369, 5.219], [7.69, 2.036, 10.219], [6.233, 7.219, 5.838], [6.572, 4.59, 5.778], [0.334, 4.105, 5.789], [8.628, 2.685, 12.723], [8.189, 6.426, 20.166], [2.953, 7.547, 22.004], [1.19, 2.613, 23.819], [4.702, 6.433, 22.29], [6.447, 5.026, 21.805], [3.152, 0.967, 15.796], [3.228, 7.246, 18.337], [8.206, -0.194, 23.756], [8.872, 8.279, 17.206], [4.698, 2.617, 23.817], [1.196, -0.196, 23.761], [4.695, 1.182, 22.292], [1.18, 1.035, 20.158], [1.202, 6.43, 22.297], [0.433, 5.972, 15.199], [8.193, 2.616, 23.815], [8.137, 1.106, 20.188], [4.18, 8.507, 16.268], [1.245, 6.123, 20.064], [2.346, 4.959, 17.893], [9.944, 3.766, 23.392], [9.254, 2.354, 15.509], [6.537, 0.024, 19.468], [2.94, -0.23, 21.807], [9.84, 0.006, 19.54], [3.828, 3.476, 19.644], [8.837, 2.901, 17.416], [2.943, 3.765, 23.392], [6.444, 6.996, 19.257], [6.445, 2.298, 21.997], [9.741, 5.315, 19.514], [4.694, 5.057, 23.758], [1.191, 1.18, 22.29], [4.708, 7.865, 23.819], [7.971, 3.636, 14.409], [8.394, 3.862, 19.17], [6.446, 3.767, 23.386], [8.201, 7.866, 23.816], [6.452, 7.55, 21.995], [8.823, 0.502, 14.671], [4.632, 6.687, 20.324], [9.944, 5.026, 21.811], [3.263, 5.368, 19.579], [1.267, 6.637, 13.573], [9.954, 9.018, 23.388], [9.955, 7.548, 22.003], [3.212, -0.01, 18.293], [5.622, 5.314, 18.565], [9.89, 6.578, 18.015], [1.206, 7.862, 23.824], [6.321, 4.887, 13.911], [4.536, -0.007, 16.649], [2.948, 1.663, 19.397], [8.197, 1.182, 22.286], [6.454, 9.015, 23.387], [9.367, 4.967, 14.648], [6.018, 0.882, 17.76], [6.449, -0.227, 21.805], [8.192, 5.058, 23.764], [8.201, 6.433, 22.291], [4.698, -0.194, 23.76], [2.943, 2.294, 22.007], [9.95, -0.228, 21.8], [2.938, 5.022, 21.809], [5.585, 8.823, 19.19], [8.356, 9.906, 16.192], [4.809, 1.055, 20.204], [8.652, 9.628, 13.262], [1.196, 5.055, 23.769], [2.953, 9.015, 23.392], [7.293, 3.852, 16.405], [9.944, 2.3, 21.998], [3.524, 8.862, 19.931], [2.421, 0.532, 13.721], [6.217, 7.552, 13.396], [6.2, 5.488, 16.663], [9.759, 1.234, 18.021], [3.862, 4.078, 14.413], [10.473, 4.052, 17.654], [10.764, 9.147, 18.274], [3.902, 2.653, 11.156], [4.354, 5.969, 15.966], [5.67, 10.207, 10.248], [1.634, 4.171, 15.571], [4.712, 8.404, 14.33], [3.461, 4.538, 12.286], [8.223, 9.268, 19.032], [1.995, 2.384, 17.733], [1.179, 7.326, 18.201], [10.257, 8.742, 13.852], [0.83, 8.55, 12.003], [6.2, 3.509, 19.844], [7.176, 7.156, 17.367], [7.09, 9.06, 12.405], [3.217, 7.119, 11.78], [1.163, 0.354, 16.804]]}, "run_times": ["melt and quench of 2 cells with the learned potential PET-MAD, 64 runs (168 atoms): 3,122 to 6,261 s each on 4 vCPUs (AMD EPYC, Intel Xeon).", "r²SCAN relaxation, 127 runs (168 atoms): 114 to 1,164 s each on 16 vCPUs (AMD EPYC, Intel Xeon).", "HSE06 single point, 4 runs (168 atoms): 612 to 856 s each on 16 vCPUs (AMD EPYC, Intel Xeon)."]}